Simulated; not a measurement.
{"material": "amorphous Si₆₂B₃₁Al₇ oxide", "family": "silicate glasses and oxynitrides", "design": {"base": "Si", "second": "B", "second_percent": 31, "third": "Al", "third_percent": 7, "fourth": null, "fourth_percent": 0, "nitrogen": 0}, "nominal_atomic_percent": {"Al": 2.49, "B": 11.03, "O": 64.41, "Si": 22.06}, "method": "One cell of this glass, which learned potentials quenched from the melt and DFT then relaxed. One cell's values scatter about the glass's. Springs kept the hot anions from pairing. So fast a quench leaves more disorder than a real glass has, and the composition may really crystallise or unmix. VASP then calculated the cells in r²SCAN+rVV10 at one k-point, without spin. A learned potential proposes how the ions follow a strain or a field, and directions in which it slides are pinned. That can leave one cell's modulus a fifth too high. The moduli are Voigt's averages, an upper bound. Neighbours are counted within 1.32 times the cation's usual distance to its three nearest anions, and their means are over the cations. The mean bond length averages each kind of bond's median. The formation energy is from the elements' crystals and molecules, with no correction. The electrons' responses are plain r²SCAN's. The spectrum is of independent electrons on a finer mesh, with the empty bands raised by HSE06's shift. Tauc's line is fitted where α is 30,000 to 200,000 per cm, and no gap is given where it ends well below the cells' lowest transitions. The index is at 633 nm, from ε∞ in a finite field, with that spectrum's dispersion.", "check_against_measurements": {"summary": "Against measurements on dense films and bulk glasses of oxides and oxynitrides, this method's mean error, and its root-mean-square error in a change, were: density 1% low and 5% (45 cases); Young's modulus 18% low and 21% (29 cases); index 1% high and 3% (34 cases); dielectric constant κ 3% low and 37% (76 cases); Tauc gap 13% low and 23% (31 cases, and 1 with no value). Over amorphous materials of all sorts, they were 1% high and 2% for 50 bond lengths, and 1% high and 13% for 53 coordination numbers. No formation energy or thermal conductivity was compared.", "properties": {"density": {"bar": "met", "least_change_taken_as_resolved": "12%"}, "Young's modulus": {"bar": "missed, with an error in a change of 21% (23% among films), against a bar of 11% and 64% for predicting no change", "least_change_taken_as_resolved": "26%"}, "refractive index": {"bar": "missed, with an error in a change of 4.1% among films, against a bar of 3.5% and 19% for predicting no change", "least_change_taken_as_resolved": "7%"}, "dielectric constant κ": {"bar": "missed, with an error in a change of 37% (45% among films), against a bar of 15% and 90% for predicting no change", "least_change_taken_as_resolved": "57%"}, "Tauc gap": {"bar": "missed, with an error in a change of 23%, against a bar of 9% and 39% for predicting no change", "least_change_taken_as_resolved": "26%"}, "mean bond length": {"bar": "missed, with an error in a change of 2.7% among films, against a bar of 2% and 22% for predicting no change", "least_change_taken_as_resolved": "4%"}, "mean coordination number": {"bar": "missed, with an error in a change of 13% (15% among films), against a bar of 10% and 69% for predicting no change", "least_change_taken_as_resolved": "17%"}}}, "atoms_in_the_cell": {"Al": 2, "B": 12, "O": 65, "Si": 22}, "density_g_per_cm3": 2.293, "youngs_modulus_gpa": 63.351, "mean_coordination": 3.694, "mean_bond_length_angstrom": 1.556, "formation_energy_ev_per_atom": -2.845, "bulk_modulus_gpa": 40.959, "shear_modulus_gpa": 25.499, "failures": [], "structure_from_the_learned_potential": {"cubic_cell_side_angstrom": 10.975, "positions_angstrom": {"Al": [[5.157, 5.904, 3.094], [6.944, 7.747, 1.77]], "B": [[10.061, 9.432, 4.313], [4.135, 10.82, 2.921], [7.035, 10.13, 3.196], [8.014, 10.909, 7.806], [4.498, 3.691, 5.048], [6.351, 3.846, 2.297], [10.958, 2.62, 10.175], [2.78, 9.778, 9.984], [9.846, 6.444, 9.083], [9.45, 2.424, 5.738], [0.244, 0.69, 4.785], [2.992, 5.744, 4.375]], "O": [[3.253, 0.503, 6.466], [1.48, 1.25, 4.644], [10.82, 6.252, 1.92], [6.369, 7.033, 3.207], [4.043, 6.822, 9.542], [0.097, 3.723, 2.786], [3.613, 6.87, 3.469], [5.76, 3.424, 5.464], [7.103, 4.24, 3.432], [4.704, 0.475, 1.869], [8.188, 2.501, 5.204], [7.476, 0.38, 8.973], [10.006, 7.798, 9.149], [7.27, 9.426, 2.089], [7.213, 7.818, 6.314], [5.278, 3.348, 8.553], [0.96, 0.497, 7.709], [6.658, 9.585, 4.403], [5.778, 7.564, 0.469], [9.679, 5.811, 7.874], [4.638, 1.742, 10.572], [7.776, 4.032, 8.23], [3.049, 10.252, 8.729], [6.259, 5.455, 9.89], [9.131, 9.355, 5.283], [4.62, 7.851, 6.56], [7.922, 0.77, 0.548], [9.871, 3.348, 6.68], [5.878, 5.672, 7.325], [8.058, 4.981, 5.815], [10.757, 10.252, 9.722], [7.163, 0.522, 3.182], [7.241, 10.364, 6.843], [9.117, 1.989, 2.502], [2.258, 7.683, 7.684], [0.054, 10.399, 4.259], [6.238, 7.827, 8.754], [1.844, 5.291, 3.688], [9.11, 4.3, 1.246], [3.786, 9.493, 2.849], [8.362, 9.376, 10.442], [1.776, 4.804, 1.022], [3.453, 2.859, 5.238], [10.623, 8.561, 0.704], [5.357, 4.646, 1.898], [3.969, 0.581, 4.032], [2.974, 1.964, 8.596], [4.246, 4.876, 4.345], [3.342, 4.03, 10.121], [1.608, 6.043, 9.666], [5.816, 10.367, 10.695], [2.554, 8.604, 5.088], [10.808, 2.374, 0.537], [0.782, 3.627, 9.75], [10.319, 1.841, 9.277], [10.205, 1.383, 5.328], [2.746, 6.114, 5.693], [8.398, 6.935, 1.194], [10.068, 8.448, 3.336], [9.367, 0.032, 7.598], [6.652, 2.671, 1.694], [1.572, 8.161, 2.56], [2.199, 8.562, 10.159], [9.842, 5.724, 10.261], [3.172, 10.496, 0.087]], "Si": [[2.877, 8.356, 3.51], [5.603, 6.959, 10.006], [3.052, 7.58, 6.284], [6.285, 4.611, 8.507], [7.67, 1.453, 1.983], [4.593, 0.283, 0.278], [5.992, 7.301, 7.228], [9.92, 8.982, 10.269], [7.383, 10.68, 10.443], [1.001, 4.993, 2.403], [3.023, 1.3, 5.091], [4.083, 2.761, 9.461], [1.883, 4.623, 10.385], [2.545, 7.284, 9.226], [2.563, 0.572, 7.9], [10.021, 3.054, 1.756], [7.561, 9.267, 5.682], [0.041, 7.978, 2.136], [10.581, 0.418, 8.579], [9.4, 5.815, 0.832], [7.274, 3.821, 4.975], [8.89, 4.57, 7.174]]}}, "structure_relaxed_by_dft": {"cubic_cell_side_angstrom": 11.007, "positions_angstrom": {"Al": [[5.163, 5.932, 3.097], [6.962, 7.76, 1.781]], "B": [[10.085, 9.463, 4.322], [4.141, 10.847, 2.919], [7.046, 10.154, 3.204], [8.05, 10.949, 7.825], [4.515, 3.705, 5.051], [6.378, 3.865, 2.31], [10.988, 2.625, 10.219], [2.798, 9.808, 9.992], [9.87, 6.456, 9.126], [9.475, 2.426, 5.76], [0.248, 0.696, 4.797], [3.004, 5.76, 4.38]], "O": [[3.268, 0.514, 6.471], [1.489, 1.252, 4.658], [10.842, 6.276, 1.933], [6.393, 7.043, 3.22], [4.062, 6.844, 9.568], [0.086, 3.741, 2.802], [3.626, 6.894, 3.465], [5.779, 3.454, 5.482], [7.129, 4.246, 3.451], [4.725, 0.454, 1.86], [8.209, 2.511, 5.224], [7.512, 0.373, 9.002], [10.026, 7.813, 9.184], [7.275, 9.44, 2.1], [7.229, 7.853, 6.341], [5.274, 3.381, 8.582], [0.976, 0.507, 7.733], [6.669, 9.622, 4.421], [5.801, 7.58, 0.476], [9.703, 5.807, 7.923], [4.674, 1.753, 10.604], [7.783, 4.044, 8.252], [3.056, 10.27, 8.728], [6.281, 5.478, 9.92], [9.143, 9.384, 5.282], [4.633, 7.874, 6.593], [7.927, 0.772, 0.554], [9.885, 3.339, 6.724], [5.901, 5.699, 7.353], [8.091, 4.989, 5.841], [10.799, 10.266, 9.729], [7.178, 0.517, 3.182], [7.276, 10.396, 6.863], [9.134, 1.997, 2.51], [2.27, 7.686, 7.706], [0.053, 10.429, 4.288], [6.26, 7.851, 8.788], [1.854, 5.316, 3.686], [9.133, 4.32, 1.262], [3.784, 9.52, 2.857], [8.4, 9.415, 10.481], [1.756, 4.819, 1.027], [3.474, 2.864, 5.232], [10.666, 8.579, 0.696], [5.386, 4.672, 1.907], [3.969, 0.591, 4.022], [3.003, 1.95, 8.63], [4.259, 4.893, 4.342], [3.336, 4.024, 10.169], [1.623, 6.062, 9.704], [5.837, 10.394, 10.708], [2.568, 8.617, 5.101], [10.824, 2.389, 0.551], [0.771, 3.643, 9.797], [10.364, 1.828, 9.323], [10.245, 1.407, 5.328], [2.77, 6.132, 5.701], [8.418, 6.96, 1.206], [10.091, 8.492, 3.329], [9.404, 0.058, 7.619], [6.674, 2.684, 1.71], [1.566, 8.177, 2.577], [2.223, 8.587, 10.184], [9.872, 5.748, 10.314], [3.188, 10.552, 0.053]], "Si": [[2.881, 8.377, 3.516], [5.621, 6.982, 10.039], [3.066, 7.599, 6.305], [6.296, 4.63, 8.536], [7.686, 1.459, 1.991], [4.619, 0.286, 0.266], [6.01, 7.331, 7.257], [9.956, 9.006, 10.295], [7.41, 10.71, 10.472], [0.992, 5.011, 2.415], [3.034, 1.306, 5.093], [4.095, 2.769, 9.498], [1.88, 4.636, 10.421], [2.56, 7.301, 9.255], [2.582, 0.571, 7.91], [10.04, 3.068, 1.773], [7.578, 9.298, 5.697], [0.035, 8.005, 2.139], [10.626, 0.419, 8.601], [9.421, 5.837, 0.849], [7.299, 3.834, 4.995], [8.914, 4.574, 7.207]]}}, "run_times": ["melt and quench on the learned potential PET-MAD-S 1.6 (with VASP's single points, to correct its pressure), 6 runs (96 to 104 atoms): 6,424 to 7,349 s each on 4 vCPUs (AMD EPYC).", "r²SCAN+rVV10 relaxation in VASP, 6 runs (96 to 104 atoms): 205 to 749 s each on 16 vCPUs (AMD EPYC, Intel Xeon).", "r²SCAN response to a field in VASP, 4 runs (96 to 104 atoms): 765 to 1,989 s each on 16 vCPUs (AMD EPYC, Intel Xeon).", "r²SCAN response to a field in VASP (again, by damped steps, as the Born charges had missed their sum rule), 3 runs (96 to 104 atoms): 1,339 to 2,647 s each on 16 vCPUs (AMD EPYC).", "r²SCAN+rVV10 force constants in VASP, 4 runs (96 to 104 atoms): 417 to 549 s each on 16 vCPUs (AMD EPYC, Intel Xeon).", "r²SCAN+rVV10 elastic constants in VASP, 6 runs (96 to 104 atoms): 578 to 1,846 s each on 16 vCPUs (AMD EPYC, Intel Xeon).", "HSE06 levels in VASP, 4 runs (96 to 104 atoms): 119 to 214 s each on 16 vCPUs (AMD EPYC, Intel Xeon).", "r²SCAN optical spectrum in VASP, 4 runs (96 to 104 atoms): 391 to 707 s each on 16 vCPUs (AMD EPYC, Intel Xeon)."]}